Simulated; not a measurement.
{"material": "amorphous Si₄₀Te₆₀", "nominal_atomic_percent": {"Si": 40.0, "Te": 60.0}, "how_its_cells_were_made": "A learned potential (a NEP) cooled 6 melts of about 100 atoms (starting temperature 1200 K) at 0.7 K/ps, under 0.3 GPa, and another, PET-MAD, annealed them. VASP, in r²SCAN+rVV10 without spin, then relaxed each glass's atoms and volume at 0 K. The melts were cooled under a load, which was chosen to bring six trial glasses near their measured densities. So fast a quench leaves more disorder than a real glass has, and the composition may really crystallise or unmix.", "cell": "Number 6 of 6. One cell's values scatter about the glass's.", "atoms_in_the_cell": {"Si": 40, "Te": 60}, "structure": {"method": "A learned potential's quench, last relaxed in r²SCAN+rVV10 by our DFT code.", "cubic_cell_side_angstrom": 15.02, "positions_angstrom": {"Si": [[14.45, 12.52, 11.82], [0.86, 3.86, 0.36], [0.87, 10.87, 4.84], [14.15, 5.67, 2.93], [6.53, 10.25, 4.42], [14.58, 7.88, 8.94], [3.2, 13.19, 4.17], [1.58, 11.65, 11.63], [11.41, 8.53, 13.77], [11.87, 3.76, 5.24], [13.99, 8.7, 11.12], [4.75, 0.62, 10.16], [12.26, 2.74, 1.6], [6.98, 0.8, 9.25], [3.8, 3.06, 13.43], [8.16, 9.78, 0.88], [4.56, 11.42, 5.05], [0.33, 4.9, 6.34], [11.03, 2.35, 3.61], [4.99, 13.9, 11.71], [14.43, 3.47, 2.14], [8.99, 2.97, 0.87], [6.92, 8.17, 9.87], [14.1, 3.07, 5.65], [7.43, 4.55, 9.61], [13.11, 9.24, 7.61], [14.57, 6.9, 0.92], [12.94, 10.82, 11.23], [4.03, 2.66, 11.1], [5.24, 2.79, 0.22], [12.6, 0.22, 13.48], [6.24, 14.44, 5.56], [7.38, 8.67, 5.99], [11.88, 0.67, 0.62], [2.7, 5.26, 0.71], [8.44, 11.62, 4.12], [1.76, 2.21, 8.29], [12.26, 0.2, 10.37], [2.85, 9.06, 10.3], [9.26, 9.48, 7.2]], "Te": [[14.42, 13.56, 14.11], [1.28, 9.1, 12.44], [3.13, 12.95, 13.13], [0.66, 10.95, 2.3], [10.78, 14.13, 12.11], [9.38, 0.49, 0.49], [3.17, 0.1, 8.27], [11.93, 6.04, 4.04], [4.27, 4.01, 2.24], [5.47, 0.33, 0.75], [3.61, 5.56, 13.41], [11.03, 10.85, 12.91], [2.53, 12.95, 1.78], [13.3, 9.02, 0.41], [10.5, 3.47, 7.38], [5.71, 12.47, 7.06], [4.9, 4.51, 9.59], [8.45, 2.45, 10.51], [11.1, 7.71, 7.3], [7.1, 1.45, 6.79], [1.56, 2.98, 10.66], [8.71, 9.93, 9.62], [14.4, 1.54, 7.64], [12.18, 7.09, 11.81], [1.71, 1.8, 14.25], [14.43, 5.35, 13.94], [11.56, 15.02, 4.39], [12.78, 13.88, 2.12], [12.89, 2.19, 11.9], [9.96, 10.85, 2.25], [2.62, 3.93, 6.66], [6.15, 10.94, 0.16], [5.02, 8.69, 11.53], [4.21, 0.44, 4.37], [8.15, 6.35, 11.19], [2.0, 7.63, 1.3], [10.99, 4.3, 0.12], [6.71, 14.78, 13.34], [5.73, 7.67, 7.68], [7.67, 13.92, 3.55], [2.92, 9.57, 5.68], [9.91, 11.71, 6.19], [14.64, 14.23, 10.05], [6.46, 8.59, 2.4], [2.24, 11.26, 9.23], [9.19, 7.74, 14.7], [1.99, 7.18, 8.92], [8.18, 5.14, 7.21], [8.36, 13.72, 9.5], [8.07, 7.0, 4.28], [7.28, 4.0, 14.42], [13.83, 5.52, 8.35], [1.02, 6.43, 4.45], [6.28, 12.06, 10.69], [13.62, 9.83, 5.19], [0.33, 1.89, 3.82], [8.62, 3.13, 3.37], [10.99, 0.11, 8.27], [12.42, 11.37, 8.8], [1.14, 13.21, 5.65]]}}, "density": {"method": "The volume that VASP's r²SCAN+rVV10 gave after the learned potential's quench.", "known_error": "It was about 4% under the measured density in 32 chalcogenide glasses and films.", "g_per_cm3": 4.3}, "thermal_conductivity": {"method": "Calculated by the harmonic theory of Allen and Feldman, in r²SCAN+rVV10 without spin, by our plane-wave PAW DFT code. That relaxed the cell's atoms again at its volume, to 0.003 eV/Å, and found its force constants by perturbation theory, at 300 eV and Γ. They were interpolated to 4×4×4 wavevectors, with the long-ranged forces of the Born charges. A mode's diffusivity sums its couplings to the others by the heat flux, and we gave that sum's delta function a Gaussian's standard deviation of 0.37 meV, which is four spacings of the lower half of the modes. The modes have Bose–Einstein statistics, and the structure is frozen at every temperature. Anharmonicity, the long free paths of sound waves, any electrons' heat and a film's interfaces are left out.", "known_error": "It usually reads low, and it failed its check on changes. For about 35 chalcogenide glasses and films at room temperature, it gave a median of about 0.75 of the measured value, and 0.6 to 1.15 for eight in ten. Most bulk selenides read about 0.7, as did Ge₂Sb₂Te₅, the best-measured film, while one laboratory's films and two Te-rich glasses mostly read high. It followed the changes among bulk Ge–Ga–Se glasses, but among like tellurides it did worse than assuming none. Other temperatures are unchecked, and many such glasses soften or crystallise below 600 K.", "at_300_k_w_per_m_k": 0.122, "along_x_y_and_z_at_300_k_w_per_m_k": [0.127, 0.115, 0.125], "by_temperature_w_per_m_k": {"100 K": 0.107, "150 K": 0.114, "200 K": 0.118, "250 K": 0.121, "300 K": 0.122, "400 K": 0.124, "500 K": 0.125, "600 K": 0.125}}, "dielectric_response": {"method": "Perturbation theory in r²SCAN+rVV10 by our DFT code, on one shifted k-point, with the ions' part from the harmonic modes at Γ. One soft mode can dominate that part in a cell.", "known_error": "These weren't checked against measurements, and defect levels in a quenched cell's gap can inflate them. In 99 chalcogenide cells the electronic constant was a median 6% above that of a method in VASP, and the static one 9%. In this cell, the program warned that the k-points may be too few for this response.", "electronic_dielectric_constant": 8.89, "static_dielectric_constant": 12.1, "mean_born_charges_e": {"Si": 1.37, "Te": -0.92}}, "run_times": ["r²SCAN+rVV10 relaxation, perturbation theory with a field and Allen–Feldman sums in our DFT code (100 atoms): 797 s on 16 vCPUs (AMD EPYC)."]}